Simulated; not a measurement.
{"formula": "Zr2RhZn", "space_group": "P4/mmm", "property": "relaxed structure and formation energy", "method": {"name": "r²SCAN", "program": "dft", "known_error": "On alloys and other crystals with few anions or none in our tests, it missed measured formation enthalpies by 0.05 eV per atom and volumes by 1.5% on average. Its competing phases and elements may have used any of our builds. Put on one zero, their energies agreed within 0.13 meV per atom in nine of ten, but about one magnetic run in fifty ended in another state."}, "notes": ["A learned potential took the relaxation's first steps, and DFT finished it. No distortion of lower symmetry was looked for, except any that an order of spins or orbitals brings, so the crystal may be unstable against one.", "The hull is built from a list of measured and predicted phases of these elements, in the same method. Most of those were relaxed by a learned potential and then loosely by DFT, which in a few left the potential's cell as it was.", "In our tests the cohesive energies of 22 transition metals missed by 0.4 eV per atom on average, and a compound carries its elements' errors in proportion.", "The states at the Fermi level are averaged over about 0.1 eV.", "The formation energy is relative to ω-Zr (lower in r²SCAN than its usual form), fcc Rh and hcp Zn.", "Our list of phases has no other structure of this formula, so none was compared."], "values": {"formation_energy_eV_per_atom": -0.548, "energy_above_hull_meV_per_atom": 49, "cohesive_energy_eV_per_atom": 5.12, "band_gap_eV": 0.0, "states_at_fermi_level_per_eV_per_atom": 0.62, "unenhanced_sommerfeld_coefficient_mJ_per_K2_per_mol_of_atoms": 1.47, "density_g_per_cm3": 8.09, "volume_Å3_per_atom": 18.0, "magnetic_order": "none", "dimensions_of_bonding": 3, "is_polar": false, "nearest_neighbours_Å": {"Zr–Rh": 2.84, "Zr–Zn": 2.88}, "neighbours": {"Zr": "4 Rh at 2.84 Å, 4 Zn at 2.88 Å and 6 Zr (1 at 3.15, 1 at 3.28 and 4 at 3.34 Å)", "Rh": "8 Zr at 2.84 Å, 2 Zn at 3.22 Å and 4 Rh at 3.34 Å", "Zn": "8 Zr at 2.88 Å and 2 Rh at 3.22 Å"}, "shortest_distances_of_other_pairs_Å": {"Zn–Zn": 3.34}, "lowest_mixture_of_other_formulas": [{"formula": "ZrRh", "space_group": "Pnma", "share_of_atoms": 0.5, "formation_energy_eV_per_atom": -0.871, "structure_is_from": "the Materials Project"}, {"formula": "ZrZn", "space_group": "Pm-3m", "share_of_atoms": 0.5, "formation_energy_eV_per_atom": -0.322, "structure_is_from": "the Materials Project"}], "energy_above_that_mixture_meV_per_atom": 49}, "structure": {"cell": {"a": 3.345, "c": 6.436}, "sites": [["Zr", "2g", 0, 0, 0.245], ["Rh", "1c", 0.5, 0.5, 0], ["Zn", "1d", 0.5, 0.5, 0.5]], "relaxed_in": "r²SCAN", "before_relaxation": {"source": "a calculated one from the Alexandria database", "space_group": "P4/mmm", "cell": {"a": 3.366, "c": 6.469}, "sites": [["Zr", "2g", 0, 0, 0.2453], ["Rh", "1c", 0.5, 0.5, 0], ["Zn", "1d", 0.5, 0.5, 0.5]]}}, "notes_on_the_results": {"notes": ["No lower state came from starting with parallel or opposed spins."]}, "run_times": {"relaxation_and_ground_state": ["The learned potential PET-MAD, first guess at the structure, which DFT may not use (4 atoms): 13 s on 4 vCPUs (AMD EPYC).", "r²SCAN single point, 11 runs: from 5 s (4 atoms, 512 k-points, light settings) to 16 s (8 atoms, 256 k-points, spin-polarised, light settings) on 4 vCPUs (AMD EPYC), summing to 92 s.", "r²SCAN relaxation (4 atoms, 512 k-points, 6 steps): 12 s on 4 vCPUs (AMD EPYC).", "r²SCAN relaxation (4 atoms, 2,744 k-points, 5 steps): 11 s on 16 vCPUs (AMD EPYC).", "r²SCAN single point with band energies (4 atoms, 576 k-points, bands at 269 k-points): 10 s on 4 vCPUs (AMD EPYC).", "Together these used 11 vCPU-minutes."]}}